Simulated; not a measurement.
{"material": "amorphous SiO₂/largely crystalline HfO₂ with an oxide layer of 50% Ac and 50% Ge", "family": "dipole layers between amorphous silica and largely crystalline hafnia", "design": {"dopant": "Ge", "codopant": "Ac", "share": 50}, "added_cations_1e14_per_cm2": {"Ac": 3.63, "Ge": 3.63}, "method": "Learned potentials made this structure. NEP89 quenched the two films, and PET-MAD relaxed them, and then, with every mass set to 25 u, melted the middle of the stack at 5000 K, held it at 3200 K for 4.5 ps, cooled it to 1400 K in 9 ps and then to 100 K, and relaxed it. r²SCAN at 500 eV (PAW, Γ point, dipole correction) then relaxed it for up to 12 steps, towards 0.12 eV/Å. Atoms tagged 0 stayed where the potentials put them, and those tagged 2 moved as one body. The undoped stacks' and crystalline oxides' values were calculated beforehand in the DFT code, with the same PAW files. A threshold shift is the vacuum step of a blank, which is the same stack with a layer of HfO₂, less this stack's.", "check_against_measurements": "This method missed its check: for six elements, differences between mean shifts were 0.32 V off, where 0.25 was allowed and predicting no change gives 0.44. That supports a large change's direction, and not its size. The other quantities are unchecked. No measured shift was compared for Ac. No measured shift was compared for Ge.", "limits": "There is no silicon channel, gate metal or fixed charge, and the layer was put at the interface by hand. The potentials have no explicit long-range electrostatics. PET-MAD's energies favour large dipoles more than r²SCAN's do, so it probably exaggerates differences between layers. The slab's free faces can set its gap. The melt's height is fixed by an assumed volume for each oxide, which the added thickness mostly repeats.", "note": "This is one small glass. Its step scatters from glass to glass by 0.6 to 1.2 V, depending on the layer, so only the mean of many is a prediction. A state's shares are as the DFT code divides it among the atoms, and another division would give other shares.", "zero_of_the_shifts": "The blank only adds HfO₂ to HfO₂, which should shift nothing, yet its vacuum step lies 0.26 ± 0.05 V from that of the stack with no layer, for an unknown cause. So the zero of these shifts is unsure by about that much, and those from the blank were mostly more negative than the measured ones.", "threshold_shift_of_all_cells_V": {"mean": -0.442, "standard_error": 0.082, "cells": 124, "mean_from_the_stack_with_no_layer": -0.177}, "r2SCAN": {"vacuum_step_hafnia_less_silica_eV": -1.05, "slab_gap_eV": 4.251, "highest_filled_state_shares": {"O": 0.94, "Si": 0.0, "Hf": 0.03, "Ac": 0.03, "Ge": 0.0}, "lowest_empty_state_shares": {"O": 0.62, "Si": 0.05, "Hf": 0.13, "Ac": 0.03, "Ge": 0.17}, "threshold_shift_V": -0.227, "largest_force_left_eV_per_angstrom": 0.107, "dopants": {"Ac": {"effective_coordination_number": 5.74, "oxygen_bond_angstrom": 2.552, "share_of_its_oxygens_on_Si": 0.29, "share_of_its_oxygens_on_Hf": 0.76}, "Ge": {"effective_coordination_number": 3.97, "oxygen_bond_angstrom": 1.755, "share_of_its_oxygens_on_Si": 0.53, "share_of_its_oxygens_on_Hf": 0.4}}, "Si_O_Si_bridges": 41, "oxygens_on_one_Si": 14, "O_O_bonds": 0}, "structure_from_the_learned_potentials": {"cell_angstrom": [10.5, 10.5, 30.0], "elements": "O O O O O O Si O Si Si Si O O O O O Si Si Si O O O O O O Si Si Si O O O Si O O O O Si O O O O Si O O O O Si Si O O Si Si O O Si O O O O O Si Si Si Si O O O Si O O O Si O O Hf O O Hf Hf Hf O O O Hf O O O O Hf O O O Hf O O Hf O O O O Hf O Hf O O Hf O O O O O O Hf Hf Hf O Hf Hf O O O Hf Hf O Hf O O O Hf O Hf O O O O O O O O Hf Hf O O Hf O O Ac O O Ge Ac O O O O Ge Ge O O O Ac Ge O Ac O O", "tags": "0100011001001011101011011001110111101000011011110111000011000001101010102222111211211221221221212221112212222111221111111222111212112121212222111111111111111111111111", "positions_angstrom": [[2.609, 7.785, 8.427], [6.435, 6.796, 12.244], [5.663, 5.964, 8.644], [4.306, 8.141, 6.479], [8.296, 1.01, 6.316], [8.608, 8.323, 12.131], [9.761, 4.3, 11.823], [8.242, 5.737, 7.639], [5.286, 4.387, 8.578], [5.155, 3.27, 15.988], [10.488, 8.053, 6.593], [6.395, 3.799, 7.569], [3.434, 3.365, 11.85], [2.153, 3.563, 5.859], [5.29, 3.962, 10.104], [1.307, 9.849, 9.503], [2.328, 4.559, 11.575], [8.825, 5.439, 6.153], [1.285, 8.251, 9.221], [3.838, 4.085, 7.916], [4.418, 1.499, 9.976], [2.057, 5.484, 15.723], [0.274, 1.742, 6.149], [10.446, 3.885, 15.999], [4.788, 0.368, 12.472], [6.728, 1.001, 6.646], [0.624, 3.317, 6.393], [3.976, 9.636, 13.075], [7.753, 6.926, 9.95], [9.683, 0.169, 10.925], [6.477, 1.127, 8.274], [5.497, 0.429, 9.336], [3.847, 3.37, 16.916], [6.467, 10.498, 10.579], [6.038, 2.368, 11.878], [6.797, 8.0, 7.663], [0.703, 3.46, 9.504], [1.538, 8.068, 6.075], [9.853, 0.628, 8.344], [2.889, 5.972, 6.404], [6.051, 10.086, 6.222], [2.14, 7.476, 12.005], [0.957, 1.916, 9.932], [4.785, 4.361, 5.499], [6.852, 7.057, 14.994], [1.931, 4.373, 10.023], [4.71, 2.772, 11.002], [0.192, 0.502, 9.707], [9.567, 6.902, 5.855], [9.84, 3.961, 10.246], [6.279, 0.769, 11.998], [7.928, 6.956, 11.555], [9.976, 4.324, 5.823], [4.895, 9.647, 8.544], [7.15, 6.618, 8.456], [6.222, 2.207, 5.662], [1.198, 7.564, 10.681], [2.906, 6.033, 11.895], [7.487, 4.775, 5.39], [0.604, 3.731, 7.948], [3.409, 4.463, 6.382], [5.507, 8.925, 7.225], [6.265, 3.812, 5.948], [7.02, 5.64, 15.798], [3.28, 8.656, 12.001], [0.049, 7.833, 8.245], [3.962, 0.472, 16.398], [2.859, 7.511, 6.844], [0.863, 4.54, 12.358], [9.984, 9.557, 6.244], [8.982, 5.762, 12.022], [9.77, 0.587, 6.737], [8.893, 3.535, 22.596], [1.9, 8.786, 22.603], [7.144, 10.2, 23.081], [3.644, 1.14, 24.61], [8.112, 4.778, 15.019], [3.127, 9.504, 17.357], [1.993, 8.782, 20.523], [5.395, 2.287, 24.184], [2.839, 10.42, 13.966], [3.654, 4.59, 20.851], [3.649, 8.832, 24.561], [0.835, 9.17, 14.87], [1.594, 7.097, 19.494], [1.897, 6.064, 22.793], [7.146, 6.391, 24.605], [4.845, 9.572, 18.558], [7.145, 4.95, 23.08], [1.896, 3.537, 22.599], [1.126, 10.222, 16.569], [5.399, 3.533, 22.597], [3.645, 10.199, 23.085], [1.917, 4.715, 18.562], [8.895, 8.784, 22.599], [1.787, 3.546, 16.667], [0.147, 6.391, 24.608], [5.394, 0.813, 22.796], [7.146, 1.142, 24.606], [7.218, 2.439, 19.977], [0.206, 5.62, 19.31], [5.618, 4.816, 15.733], [8.895, 2.288, 24.181], [3.647, 3.582, 24.555], [3.865, 7.518, 20.398], [1.898, 7.536, 24.185], [1.896, 0.814, 22.795], [0.145, 1.142, 24.608], [3.648, 6.389, 24.606], [3.582, 10.077, 21.018], [4.18, 6.438, 14.258], [8.911, 9.928, 18.808], [0.146, 10.201, 23.084], [3.646, 4.95, 23.079], [8.725, 8.856, 20.403], [7.054, 10.046, 20.923], [5.516, 3.629, 20.459], [7.441, 5.951, 19.2], [7.282, 4.805, 20.964], [4.691, 2.435, 14.614], [4.598, 2.133, 19.634], [5.396, 7.536, 24.181], [1.896, 2.287, 24.183], [0.145, 8.832, 24.559], [5.297, 8.957, 20.429], [1.935, 9.998, 18.93], [5.151, 8.89, 13.894], [8.896, 0.811, 22.793], [3.524, 5.931, 19.206], [5.394, 8.785, 22.596], [10.485, 0.616, 18.111], [10.179, 7.883, 15.605], [5.396, 6.062, 22.791], [5.471, 5.164, 19.082], [7.143, 8.833, 24.556], [1.405, 2.107, 18.009], [7.146, 3.584, 24.557], [9.278, 7.032, 19.642], [0.143, 3.584, 24.554], [0.146, 4.952, 23.081], [8.896, 7.536, 24.184], [8.897, 6.063, 22.794], [0.148, 9.551, 20.955], [8.97, 3.212, 20.493], [1.256, 7.683, 13.336], [9.185, 3.241, 12.821], [8.705, 2.436, 15.013], [2.653, 8.335, 15.694], [10.215, 1.799, 19.955], [5.664, 7.232, 13.76], [2.291, 2.295, 20.236], [10.057, 10.299, 13.739], [3.84, 6.998, 17.438], [9.02, 1.327, 17.072], [6.854, 7.718, 19.942], [3.3, 6.678, 15.773], [9.03, 10.002, 12.385], [1.909, 2.26, 15.094], [7.571, 0.411, 12.906], [9.025, 4.499, 18.906], [6.691, 0.892, 18.271], [3.347, 1.349, 14.989], [6.471, 2.479, 16.515], [10.3, 5.843, 14.593], [7.46, 6.102, 17.26], [0.142, 4.631, 20.959]]}, "structure_after_r2SCAN": {"cell_angstrom": [10.5, 10.5, 30.0], "elements": "O O O O O O Si O Si Si Si O O O O O Si Si Si O O O O O O Si Si Si O O O Si O O O O Si O O O O Si O O O O Si Si O O Si Si O O Si O O O O O Si Si Si Si O O O Si O O O Si O O Hf O O Hf Hf Hf O O O Hf O O O O Hf O O O Hf O O Hf O O O O Hf O Hf O O Hf O O O O O O Hf Hf Hf O Hf Hf O O O Hf Hf O Hf O O O Hf O Hf O O O O O O O O Hf Hf O O Hf O O Ac O O Ge Ac O O O O Ge Ge O O O Ac Ge O Ac O O", "tags": "0100011001001011101011011001110111101000011011110111000011000001101010102222111211211221221221212221112212222111221111111222111212112121212222111111111111111111111111", "positions_angstrom": [[2.609, 7.785, 8.427], [6.558, 6.429, 12.333], [5.663, 5.964, 8.644], [4.306, 8.141, 6.479], [8.296, 1.01, 6.316], [8.568, 8.179, 12.082], [9.825, 4.127, 11.852], [8.242, 5.737, 7.639], [5.286, 4.387, 8.578], [5.256, 2.717, 16.147], [10.488, 8.053, 6.593], [6.395, 3.799, 7.569], [3.493, 3.228, 11.85], [2.153, 3.563, 5.859], [5.342, 3.856, 10.081], [1.305, 9.784, 9.516], [2.396, 4.401, 11.543], [8.825, 5.439, 6.153], [1.288, 8.195, 9.241], [3.838, 4.085, 7.916], [4.44, 1.404, 10.005], [2.177, 4.813, 15.774], [0.274, 1.742, 6.149], [10.524, 3.318, 16.161], [4.947, 0.023, 12.546], [6.728, 1.001, 6.646], [0.624, 3.317, 6.393], [4.15, 9.258, 13.099], [7.748, 6.813, 9.966], [9.728, 0.066, 10.953], [6.477, 1.127, 8.274], [5.54, 0.388, 9.349], [3.93, 2.794, 17.053], [6.543, 10.438, 10.55], [6.033, 2.197, 11.93], [6.797, 8.0, 7.663], [0.728, 3.363, 9.491], [1.538, 8.068, 6.075], [9.853, 0.628, 8.344], [2.889, 5.972, 6.404], [6.051, 10.086, 6.222], [2.226, 7.274, 11.963], [1.007, 1.82, 9.894], [4.785, 4.361, 5.499], [6.831, 6.568, 15.182], [1.979, 4.241, 9.996], [4.771, 2.67, 11.007], [0.195, 0.434, 9.709], [9.567, 6.902, 5.855], [9.865, 3.786, 10.273], [6.349, 0.604, 12.023], [7.979, 6.752, 11.572], [9.976, 4.324, 5.823], [4.895, 9.647, 8.544], [7.15, 6.618, 8.456], [6.222, 2.207, 5.662], [1.241, 7.45, 10.67], [3.014, 5.86, 11.793], [7.487, 4.775, 5.39], [0.604, 3.731, 7.948], [3.409, 4.463, 6.382], [5.507, 8.925, 7.225], [6.265, 3.812, 5.948], [7.056, 5.127, 15.938], [3.393, 8.416, 11.954], [0.049, 7.833, 8.245], [4.104, -0.195, 16.586], [2.859, 7.511, 6.844], [0.949, 4.372, 12.335], [9.984, 9.557, 6.244], [9.083, 5.607, 12.002], [9.77, 0.587, 6.737], [8.952, 2.576, 22.724], [1.959, 7.827, 22.731], [7.202, 9.24, 23.21], [3.702, 0.181, 24.738], [8.206, 4.335, 15.179], [3.199, 8.792, 17.471], [2.048, 7.928, 20.638], [5.454, 1.328, 24.312], [3.017, 9.898, 14.088], [3.716, 3.712, 20.971], [3.708, 7.872, 24.69], [0.928, 8.703, 14.874], [1.646, 6.212, 19.706], [1.955, 5.105, 22.922], [7.205, 5.431, 24.734], [4.928, 8.755, 18.67], [7.204, 3.99, 23.208], [1.955, 2.577, 22.727], [1.282, 9.579, 16.659], [5.457, 2.574, 22.726], [3.704, 9.24, 23.213], [1.973, 3.923, 18.693], [8.954, 7.825, 22.728], [1.843, 2.876, 16.802], [0.206, 5.431, 24.736], [5.453, -0.147, 22.924], [7.204, 0.182, 24.734], [7.258, 1.562, 20.04], [0.248, 4.762, 19.466], [5.671, 4.265, 15.824], [8.953, 1.328, 24.309], [3.706, 2.623, 24.684], [3.953, 6.659, 20.478], [1.956, 6.576, 24.314], [1.955, -0.145, 22.923], [0.204, 0.183, 24.736], [3.706, 5.429, 24.734], [3.645, 9.176, 21.156], [4.264, 5.927, 14.292], [9.0, 9.092, 18.889], [0.204, 9.242, 23.212], [3.705, 3.99, 23.208], [8.788, 8.029, 20.492], [7.12, 9.176, 21.055], [5.566, 2.738, 20.561], [7.491, 5.114, 19.344], [7.34, 3.897, 21.098], [4.816, 1.831, 14.795], [4.623, 1.289, 19.715], [5.455, 6.577, 24.31], [1.954, 1.328, 24.312], [0.204, 7.873, 24.687], [5.366, 8.115, 20.533], [1.975, 9.16, 19.048], [5.287, 8.436, 13.892], [8.954, -0.148, 22.922], [3.61, 5.09, 19.301], [5.453, 7.825, 22.725], [10.519, -0.15, 18.157], [10.211, 7.451, 15.537], [5.455, 5.102, 22.919], [5.542, 4.297, 19.204], [7.202, 7.874, 24.684], [1.403, 1.382, 18.084], [7.204, 2.624, 24.686], [9.339, 6.181, 19.793], [0.201, 2.624, 24.683], [0.204, 3.992, 23.209], [8.955, 6.577, 24.313], [8.955, 5.104, 22.922], [0.204, 8.677, 21.102], [8.987, 2.343, 20.593], [1.372, 7.358, 13.317], [9.329, 3.122, 12.951], [8.787, 1.951, 15.128], [2.712, 7.674, 15.795], [10.239, 0.949, 20.033], [5.745, 6.76, 13.855], [2.293, 1.487, 20.341], [10.154, 9.938, 13.764], [3.873, 6.248, 17.555], [9.081, 0.547, 17.081], [6.926, 6.854, 20.119], [3.401, 6.026, 15.848], [9.111, 9.803, 12.395], [2.022, 1.603, 15.25], [7.681, 0.275, 12.9], [9.059, 3.665, 19.028], [6.724, 0.08, 18.234], [3.494, 0.738, 15.208], [6.588, 1.961, 16.682], [10.431, 5.297, 14.697], [7.444, 5.504, 17.441], [0.2, 3.708, 21.081]]}, "run_times": ["melt and quench of 2 cells with the learned potential PET-MAD, 64 runs (166 atoms): 2,563 to 6,130 s each on 4 vCPUs (AMD EPYC, Intel Xeon).", "r²SCAN relaxation, 128 runs (166 atoms): 280 to 3,673 s each on 16 vCPUs (AMD EPYC, Intel Xeon).", "HSE06 single point, 4 runs (166 atoms): 729 to 1,142 s each on 16 vCPUs (AMD EPYC)."]}